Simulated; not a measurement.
{"formula": "V2Mo2O11", "space_group": "R-3m", "property": "Bader charges", "method": {"name": "r²SCAN+rVV10, with Bader's analysis of the density", "program": "our DFT code", "known_error": "In our tests on over 100 crystals, our DFT code's and VASP's mean charges of an element differed by 0.01 e in the median, and by about 0.3 e at most, in perchlorates, where our DFT code's match a calculation with all the electrons."}, "notes": ["Sites are numbered by element in the order of the structure's list, and are given only where an element's atoms differ by 0.05 e or more.", "A Bader charge is not an oxidation state: in a salt it's usually smaller, and in an alloy it also counts how the atoms share the space.", "Our own script averages the atoms' charges, and gives any maximum of the density on a bond between two like atoms of a non-metal or metalloid to those atoms."], "caution": "The crystal's structure or ground state is in some doubt; see the notes after the results.", "values": {"mean_charges_e": {"V": 2.44, "Mo": 2.77, "O": -0.95}, "charges_of_unlike_sites_e": {"O1": -0.89, "O2": -0.91, "O3": -0.98}, "mean_basin_volumes_Å3": {"V": 6.2, "Mo": 10.7, "O": 15.4}}, "structure": {"cell": {"a": 5.393, "c": 24.456}, "sites": [["V", "6c", 0, 0, 0.1304], ["Mo", "6c", 0, 0, 0.387], ["O", "6c", 0, 0, 0.317], ["O", "9d", 0.5, 0, 0.5], ["O", "18h", 0.1559, 0.8441, 0.0795]], "relaxed_in": "r²SCAN+rVV10", "starting_structure": "a calculated one from the Open Quantum Materials Database"}, "ground_state": {"method": "r²SCAN+rVV10", "program": "our DFT code", "energy_above_hull_meV_per_atom": 114, "magnetic_order": "none"}, "notes_on_the_results": {"notes": ["The remaining notes are on the crystal's structure and ground state.", "At its size, the gap in r²SCAN+rVV10 is typically 20 to 40% too narrow, by our tests, and can be under half the real one."]}, "run_times": {"this_property": ["Our DFT code, r²SCAN+rVV10 single point with Bader charges (15 atoms, 196 k-points): 27 s on 4 vCPUs (AMD EPYC)."]}}